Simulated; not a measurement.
{"material": "amorphous SiO₂/largely crystalline HfO₂ with an oxide layer of 50% Lu and 50% Nb", "family": "dipole layers between amorphous silica and largely crystalline hafnia", "design": {"dopant": "Nb", "codopant": "Lu", "share": 50}, "added_cations_1e14_per_cm2": {"Lu": 3.63, "Nb": 3.63}, "method": "Learned potentials made this structure. NEP89 quenched the two films, and PET-MAD relaxed them, and then, with every mass set to 25 u, melted the middle of the stack at 5000 K, held it at 3200 K for 4.5 ps, cooled it to 1400 K in 9 ps and then to 100 K, and relaxed it. r²SCAN at 500 eV (PAW, Γ point, dipole correction) then relaxed it for up to 12 steps, towards 0.12 eV/Å. Atoms tagged 0 stayed where the potentials put them, and those tagged 2 moved as one body. The undoped stacks' and crystalline oxides' values were calculated beforehand in the DFT code, with the same PAW files. A threshold shift is the vacuum step of a blank, which is the same stack with a layer of HfO₂, less this stack's.", "check_against_measurements": "This method missed its check: for six elements, differences between mean shifts were 0.32 V off, where 0.25 was allowed and predicting no change gives 0.44. That supports a large change's direction, and not its size. The other quantities are unchecked. No measured shift was compared for Lu. No measured shift was compared for Nb.", "limits": "There is no silicon channel, gate metal or fixed charge, and the layer was put at the interface by hand. The potentials have no explicit long-range electrostatics. PET-MAD's energies favour large dipoles more than r²SCAN's do, so it probably exaggerates differences between layers. The slab's free faces can set its gap. The melt's height is fixed by an assumed volume for each oxide, which the added thickness mostly repeats.", "note": "This is one small glass. Its step scatters from glass to glass by 0.6 to 1.2 V, depending on the layer, so only the mean of many is a prediction. A state's shares are as the DFT code divides it among the atoms, and another division would give other shares.", "zero_of_the_shifts": "The blank only adds HfO₂ to HfO₂, which should shift nothing, yet its vacuum step lies 0.26 ± 0.05 V from that of the stack with no layer, for an unknown cause. So the zero of these shifts is unsure by about that much, and those from the blank were mostly more negative than the measured ones.", "threshold_shift_of_all_cells_V": {"mean": 0.104, "standard_error": 0.074, "cells": 128, "mean_from_the_stack_with_no_layer": 0.369}, "r2SCAN": {"vacuum_step_hafnia_less_silica_eV": -1.163, "slab_gap_eV": 3.456, "highest_filled_state_shares": {"O": 0.94, "Si": 0.0, "Hf": 0.04, "Lu": 0.02, "Nb": 0.0}, "lowest_empty_state_shares": {"O": 0.3, "Si": 0.0, "Hf": 0.08, "Lu": 0.01, "Nb": 0.61}, "threshold_shift_V": 0.212, "largest_force_left_eV_per_angstrom": 0.057, "dopants": {"Lu": {"effective_coordination_number": 5.02, "oxygen_bond_angstrom": 2.172, "share_of_its_oxygens_on_Si": 0.37, "share_of_its_oxygens_on_Hf": 0.74}, "Nb": {"effective_coordination_number": 5.27, "oxygen_bond_angstrom": 1.969, "share_of_its_oxygens_on_Si": 0.11, "share_of_its_oxygens_on_Hf": 0.95}}, "Si_O_Si_bridges": 43, "oxygens_on_one_Si": 10, "O_O_bonds": 0}, "structure_from_the_learned_potentials": {"cell_angstrom": [10.5, 10.5, 29.0], "elements": "O O O O Si O O Si O O O Si O O Si O O Si O O O O O O O O O O Si O Si O Si O O Si O Si O O O O Si O Si O O Si O O Si Si Si O O Si O O O O O Si Si O Si Si O Si Si Si O O O O O O O O O O Hf Hf Hf Hf Hf O Hf O O Hf Hf O O O O O O O O Hf O O O Hf Hf O Hf O O Hf Hf O Hf O O Hf O O O O O O Hf O O Hf Hf Hf O O Hf Hf Hf O Hf O O O O O O O O O O Lu Lu O O O O Nb O Nb O O O O O O Lu Nb O O O Nb Lu O", "tags": "010000101011000010001100101101100111011101101010101010001111111000110110212121212221211122121222221122121221111222212111122112112111222211111221111111111111111111111111", "positions_angstrom": [[1.927, 1.31, 7.496], [8.138, 8.944, 11.872], [3.949, 4.829, 5.725], [0.362, 1.265, 5.376], [1.901, 1.433, 5.864], [4.692, 8.739, 5.241], [6.079, 5.232, 9.971], [2.369, 4.428, 5.855], [10.213, 3.725, 11.761], [0.579, 6.617, 7.299], [6.4, 0.095, 13.734], [4.791, 0.251, 13.407], [9.398, 4.539, 7.076], [5.057, 4.369, 7.926], [8.849, 8.543, 5.921], [2.846, 0.21, 5.349], [9.061, 6.425, 11.565], [0.757, 1.27, 8.613], [10.086, 7.746, 5.2], [2.122, 8.178, 5.72], [9.683, 0.627, 11.745], [6.701, 4.423, 16.454], [7.41, 8.107, 5.288], [7.438, 3.297, 8.302], [5.532, 2.597, 9.984], [5.612, 6.641, 6.535], [4.946, 7.84, 9.395], [1.255, 6.366, 11.527], [5.364, 5.053, 6.495], [8.812, 2.886, 16.711], [2.562, 5.376, 11.741], [6.166, 9.104, 7.359], [8.04, 3.655, 6.824], [1.449, 1.852, 11.84], [10.483, 5.282, 9.418], [8.994, 8.39, 9.052], [9.86, 1.13, 7.808], [0.844, 0.359, 11.423], [4.712, 0.746, 11.838], [0.589, 2.647, 9.428], [2.357, 2.89, 5.302], [8.786, 9.928, 9.532], [7.807, 7.442, 11.299], [6.804, 4.389, 6.014], [0.951, 3.2, 10.9], [1.598, 4.3, 7.311], [6.278, 7.082, 11.672], [5.981, 8.136, 6.052], [7.198, 0.877, 11.032], [1.528, 5.65, 5.1], [5.646, 1.069, 10.545], [9.491, 1.085, 6.221], [6.067, 3.855, 9.086], [8.904, 10.156, 5.769], [3.611, 9.394, 7.547], [0.962, 7.053, 5.782], [3.936, 9.418, 13.837], [10.339, 7.842, 9.784], [7.757, 7.553, 9.668], [1.04, 0.177, 9.807], [4.111, 1.465, 14.29], [8.409, 10.316, 11.056], [5.258, 6.595, 10.465], [8.875, 8.168, 7.495], [4.966, 9.235, 8.438], [0.256, 5.11, 7.814], [3.863, 6.162, 11.154], [7.413, 3.087, 15.817], [3.306, 9.262, 5.948], [10.426, 6.424, 10.616], [5.235, 0.026, 9.373], [8.444, 2.309, 6.001], [2.565, 6.759, 23.837], [6.055, 2.88, 19.904], [2.561, 1.509, 23.84], [4.096, 0.375, 18.239], [6.062, 9.199, 23.896], [9.72, 5.953, 20.023], [4.31, 1.549, 21.886], [4.605, 2.829, 17.929], [9.563, 5.388, 22.366], [4.313, 2.802, 23.47], [0.814, 8.051, 23.468], [0.024, 1.642, 16.206], [7.812, 8.052, 23.468], [9.569, 0.568, 20.311], [1.088, 6.829, 19.693], [0.772, 2.871, 17.727], [7.812, 1.552, 21.885], [0.813, 2.801, 23.469], [4.424, 1.661, 19.765], [2.563, 9.199, 23.9], [2.468, 0.289, 20.155], [0.814, 4.273, 22.08], [0.809, 1.55, 21.884], [2.563, 3.95, 23.898], [9.562, 6.756, 23.838], [7.81, 6.801, 21.883], [5.362, 9.994, 15.994], [1.756, 9.49, 14.358], [6.061, 6.758, 23.838], [9.563, 3.947, 23.891], [7.323, 8.95, 17.208], [2.565, 0.138, 22.371], [7.402, 6.975, 16.284], [6.062, 1.509, 23.84], [6.063, 5.388, 22.367], [4.14, 5.39, 18.253], [8.612, 8.429, 19.523], [7.739, 6.569, 19.788], [5.947, 4.399, 18.395], [7.812, 9.524, 22.08], [6.063, 0.138, 22.37], [9.563, 9.196, 23.891], [6.063, 3.95, 23.895], [8.023, 2.161, 19.908], [4.311, 6.799, 21.881], [1.022, 8.2, 18.098], [6.063, 0.281, 20.266], [8.904, 0.65, 15.287], [6.701, 6.459, 18.043], [4.312, 4.272, 22.081], [4.312, 8.05, 23.468], [5.496, 7.114, 15.549], [9.826, 3.052, 19.819], [7.813, 2.802, 23.469], [2.655, 3.92, 17.94], [4.399, 1.361, 16.398], [4.313, 9.522, 22.081], [1.224, 5.508, 17.986], [4.324, 6.963, 19.642], [0.756, 1.621, 19.687], [9.564, 0.137, 22.368], [0.817, 9.524, 22.081], [2.563, 5.387, 22.368], [7.812, 4.274, 22.079], [2.68, 8.242, 19.903], [1.261, 0.861, 14.786], [6.398, 1.799, 16.073], [6.03, 8.19, 19.775], [2.62, 2.805, 19.61], [9.563, 1.505, 23.841], [0.812, 6.798, 21.883], [2.607, 5.697, 20.268], [2.672, 4.724, 13.198], [2.309, 2.842, 14.086], [9.732, 4.418, 18.043], [2.264, 4.115, 10.727], [0.182, 8.665, 15.053], [7.799, 8.443, 14.844], [2.586, 7.593, 15.252], [2.448, 9.639, 18.415], [2.926, 2.933, 16.145], [7.244, 9.571, 19.062], [2.819, 9.973, 16.36], [0.218, 3.065, 14.765], [1.399, 9.726, 12.363], [9.231, 6.191, 16.637], [7.865, 4.387, 19.079], [7.776, 0.825, 18.441], [0.658, 7.145, 16.313], [7.31, 10.117, 15.356], [3.937, 8.129, 17.792], [0.962, 0.379, 18.011], [5.911, 5.613, 20.275], [4.187, 8.36, 15.903], [9.356, 2.546, 13.241], [7.737, 3.245, 14.253]]}, "structure_after_r2SCAN": {"cell_angstrom": [10.5, 10.5, 29.0], "elements": "O O O O Si O O Si O O O Si O O Si O O Si O O O O O O O O O O Si O Si O Si O O Si O Si O O O O Si O Si O O Si O O Si Si Si O O Si O O O O O Si Si O Si Si O Si Si Si O O O O O O O O O O Hf Hf Hf Hf Hf O Hf O O Hf Hf O O O O O O O O Hf O O O Hf Hf O Hf O O Hf Hf O Hf O O Hf O O O O O O Hf O O Hf Hf Hf O O Hf Hf Hf O Hf O O O O O O O O O O Lu Lu O O O O Nb O Nb O O O O O O Lu Nb O O O Nb Lu O", "tags": "010000101011000010001100101101100111011101101010101010001111111000110110212121212221211122121222221122121221111222212111122112112111222211111221111111111111111111111111", "positions_angstrom": [[1.927, 1.31, 7.496], [8.151, 9.023, 11.828], [3.949, 4.829, 5.725], [0.362, 1.265, 5.376], [1.901, 1.433, 5.864], [4.692, 8.739, 5.241], [6.139, 5.283, 9.935], [2.369, 4.428, 5.855], [10.273, 3.822, 11.693], [0.579, 6.617, 7.299], [6.518, 0.33, 13.591], [4.907, 0.422, 13.298], [9.398, 4.539, 7.076], [5.057, 4.369, 7.926], [8.849, 8.543, 5.921], [2.846, 0.21, 5.349], [9.102, 6.502, 11.574], [0.757, 1.27, 8.613], [10.086, 7.746, 5.2], [2.122, 8.178, 5.72], [9.716, 0.683, 11.688], [6.856, 4.8, 16.228], [7.41, 8.107, 5.288], [7.438, 3.297, 8.302], [5.523, 2.656, 9.961], [5.612, 6.641, 6.535], [4.98, 7.879, 9.403], [1.294, 6.448, 11.459], [5.364, 5.053, 6.495], [8.916, 3.209, 16.539], [2.596, 5.467, 11.67], [6.166, 9.104, 7.359], [8.04, 3.655, 6.824], [1.486, 1.928, 11.777], [10.481, 5.304, 9.412], [9.005, 8.418, 9.04], [9.86, 1.13, 7.808], [0.873, 0.432, 11.39], [4.731, 0.802, 11.725], [0.606, 2.675, 9.388], [2.357, 2.89, 5.302], [8.809, 9.962, 9.486], [7.837, 7.502, 11.302], [6.804, 4.389, 6.014], [0.99, 3.267, 10.836], [1.598, 4.3, 7.311], [6.319, 7.114, 11.679], [5.981, 8.136, 6.052], [7.229, 0.941, 10.927], [1.528, 5.65, 5.1], [5.676, 1.119, 10.453], [9.491, 1.085, 6.221], [6.088, 3.894, 9.076], [8.904, 10.156, 5.769], [3.611, 9.394, 7.547], [0.962, 7.053, 5.782], [4.084, 9.582, 13.752], [10.354, 7.876, 9.754], [7.774, 7.589, 9.673], [1.056, 0.189, 9.79], [4.204, 1.644, 14.134], [8.435, 10.382, 10.998], [5.318, 6.634, 10.452], [8.875, 8.168, 7.495], [4.966, 9.235, 8.438], [0.256, 5.11, 7.814], [3.914, 6.205, 11.096], [7.538, 3.427, 15.626], [3.306, 9.262, 5.948], [10.441, 6.466, 10.59], [5.254, 0.071, 9.299], [8.444, 2.309, 6.001], [2.755, 7.135, 23.595], [6.221, 3.249, 19.672], [2.751, 1.886, 23.598], [4.28, 0.683, 18.056], [6.253, 9.575, 23.654], [9.917, 6.249, 19.818], [4.5, 1.925, 21.644], [4.763, 3.163, 17.72], [9.754, 5.764, 22.124], [4.503, 3.179, 23.228], [1.004, 8.427, 23.225], [0.1, 1.894, 16.086], [8.002, 8.428, 23.225], [9.71, 0.85, 20.052], [1.268, 7.163, 19.477], [0.918, 3.161, 17.552], [8.002, 1.928, 21.643], [1.003, 3.177, 23.226], [4.604, 2.009, 19.538], [2.754, 9.576, 23.657], [2.632, 0.631, 19.926], [1.005, 4.649, 21.837], [0.999, 1.927, 21.642], [2.754, 4.327, 23.655], [9.752, 7.132, 23.596], [8.0, 7.178, 21.641], [5.54, 10.261, 15.858], [1.864, 9.724, 14.3], [6.251, 7.134, 23.596], [9.753, 4.323, 23.649], [7.564, 9.228, 16.996], [2.756, 0.514, 22.129], [7.543, 7.204, 16.067], [6.253, 1.886, 23.598], [6.253, 5.764, 22.125], [4.286, 5.716, 18.03], [8.875, 8.692, 19.262], [7.935, 6.876, 19.546], [6.092, 4.753, 18.17], [8.003, 9.901, 21.838], [6.253, 0.514, 22.128], [9.754, 9.572, 23.649], [6.254, 4.326, 23.652], [8.14, 2.454, 19.652], [4.501, 7.176, 21.639], [1.212, 8.5, 17.884], [6.333, 0.691, 20.021], [9.013, 0.96, 15.044], [6.801, 6.821, 17.833], [4.503, 4.649, 21.838], [4.503, 8.426, 23.226], [5.625, 7.361, 15.346], [9.942, 3.347, 19.62], [8.004, 3.179, 23.226], [2.82, 4.215, 17.728], [4.569, 1.646, 16.223], [4.503, 9.899, 21.839], [1.389, 5.804, 17.781], [4.52, 7.322, 19.397], [0.907, 1.948, 19.464], [9.755, 0.514, 22.126], [1.007, 9.9, 21.839], [2.754, 5.764, 22.125], [8.003, 4.65, 21.837], [2.861, 8.597, 19.707], [1.321, 1.088, 14.676], [6.511, 2.158, 15.869], [6.257, 8.588, 19.536], [2.785, 3.134, 19.401], [9.754, 1.882, 23.598], [1.002, 7.175, 21.641], [2.803, 6.061, 20.035], [2.711, 4.894, 13.149], [2.383, 2.988, 13.957], [9.9, 4.724, 17.864], [2.303, 4.183, 10.681], [0.276, 8.944, 14.989], [7.924, 8.682, 14.621], [2.707, 7.846, 15.129], [2.617, 9.955, 18.217], [3.061, 3.167, 15.97], [7.524, 9.886, 18.857], [2.979, 10.257, 16.187], [0.32, 3.296, 14.643], [1.476, 9.822, 12.317], [9.36, 6.46, 16.493], [8.015, 4.782, 18.845], [7.961, 1.136, 18.137], [0.809, 7.358, 16.144], [7.465, 10.338, 15.203], [4.12, 8.454, 17.606], [1.102, 0.673, 17.808], [6.075, 5.98, 20.039], [4.349, 8.614, 15.697], [9.421, 2.641, 13.186], [7.858, 3.578, 14.067]]}, "run_times": ["melt and quench of 2 cells with the learned potential PET-MAD, 64 runs (168 atoms): 2,389 to 7,216 s each on 4 vCPUs (AMD EPYC, Intel Xeon).", "r²SCAN relaxation, 128 runs (168 atoms): 129 to 948 s each on 16 vCPUs (AMD EPYC, Intel Xeon).", "HSE06 single point, 4 runs (168 atoms): 418 to 875 s each on 16 vCPUs (AMD EPYC, Intel Xeon)."]}